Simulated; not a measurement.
{"formula": "Sr3Au4In", "space_group": "Immm", "property": "Bader charges", "method": {"name": "r²SCAN, with Bader's analysis of the density", "program": "our DFT code", "known_error": "In our tests on over 100 crystals, our DFT code's and VASP's mean charges of an element differed by 0.01 e in the median, and by about 0.3 e at most, in perchlorates, where our DFT code's match a calculation with all the electrons."}, "notes": ["A Bader charge is not an oxidation state: in a salt it's usually smaller, and in an alloy it also counts how the atoms share the space.", "Our own script averages the atoms' charges, and gives any maximum of the density on a bond between two like atoms of a non-metal or metalloid to those atoms.", "Electrons between the atoms, as in an electride, count as an atom's unless the density has a maximum there.", "The values leave out spin–orbit coupling."], "values": {"mean_charges_e": {"Sr": 1.43, "Au": -1.11, "In": 0.18}, "mean_basin_volumes_Å3": {"Sr": 20.5, "Au": 36.5, "In": 28.8}}, "structure": {"cell": {"a": 4.41, "b": 6.934, "c": 15.45}, "sites": [["Sr", "2a", 0, 0, 0], ["Sr", "4j", 0.5, 0, 0.3109], ["Au", "8l", 0, 0.3013, 0.3789], ["In", "2c", 0.5, 0.5, 0]], "relaxed_in": "r²SCAN", "starting_structure": "a calculated one from the Alexandria database"}, "ground_state": {"method": "r²SCAN", "program": "our DFT code", "energy_above_hull_meV_per_atom": 95, "magnetic_order": "none"}, "run_times": {"this_property": ["Our DFT code, r²SCAN single point with Bader charges (8 atoms, 432 k-points): 26 s on 4 vCPUs (AMD EPYC)."]}}